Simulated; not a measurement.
{"formula": "TlMnSbCl6", "space_group": "P312", "property": "band gap", "method": {"name": "HSE06, without phonons or spin–orbit coupling, but for the values that name the coupling", "program": "dft", "known_error": "In our tests on 44 magnetic insulators of 3d metals, HSE06 missed the measured gap, mostly an edge of absorption, by 0.7 eV on average, and was usually too wide."}, "notes": ["Whether the gap is direct is judged in the zone of the magnetic cell, which is twice as large as the crystal's primitive cell and folds its bands.", "Excitations within a partly filled d shell can absorb light far below this gap.", "That is with the moments along c, and is only an estimate, since a magnet's band edges may be other states in the two methods.", "The remaining notes are on the crystal's structure and ground state.", "r²SCAN+U+rVV10 can choose the wrong magnetic order, or give one to a crystal that really has none."], "structure": {"cell": {"a": 6.774, "c": 6.724}, "sites": [["Tl", "1a", 0, 0, 0], ["Mn", "1d", "1/3", "2/3", 0.5], ["Sb", "1f", "2/3", "1/3", 0.5], ["Cl", "6l", 0.0131, 0.3805, 0.7218]], "relaxed_in": "r²SCAN+U+rVV10 (U = 1.7 eV on Mn)", "starting_structure": "a calculated one from the Alexandria database"}, "values": {"band_gap_eV": 3.81, "gap_type": "indirect", "least_direct_gap_eV": 3.92, "band_gap_with_spin_orbit_eV": 3.56, "sizes_of_the_largest_moments_within_atomic_spheres_μB": {"Mn": 4.5}}, "ground_state": {"method": "r²SCAN+U+rVV10", "program": "dft", "energy_above_hull_meV_per_atom": 52, "band_gap_eV": 3.29, "band_gap_with_spin_orbit_eV": 3.04, "magnetic_order": "antiferromagnetic"}, "notes_on_the_results": {"notes": ["The gap with spin–orbit coupling is HSE06's, less the 0.25 eV that the coupling takes from the gap in r²SCAN+U+rVV10 on this structure."]}, "run_times": {"this_property": ["HSE06 single point with band energies (18 atoms, 12 k-points, bands at 6 k-points, spin-polarised): 93 s on 16 vCPUs (Intel Xeon)."]}}